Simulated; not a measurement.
{"formula": "In3AlAs4", "space_group": "P-43m", "property": "point defect", "of": {"defect": "Si on Al's site"}, "method": {"name": "r²SCAN+rVV10 supercell at one k-point, searched from several starting structures in PBEsol, corrected for its size, and set against HSE06's band edges, with the energies of the states that are stable or nearly so from a larger supercell of 96 atoms", "program": "VASP 6.6.1, with our DFT code for the band edges and the permittivity, and pydefect 0.10.1 for the correction", "known_error": "Twenty donors' levels were 0.15 eV from measured ones on average, but the seven deeper than 0.1 eV were 0.4 off and the worst 1.4; formation energies were 0.5 eV off for Schottky and Frenkel pairs, nearly all in halides, and a like calculation of neutral oxygen vacancies was 0.8 eV off; those tests had no larger supercell."}, "notes": ["Charges from +1 to −3 were calculated, in a supercell of 48 atoms whose images lie 10.3 Å apart. There, at one mean-value k-point, away from Γ, VASP relaxed 18 defect structures with PBEsol, and then, with r²SCAN+rVV10, the best at each charge that the defect held. A relaxation stops, often at its first step in the second functional, once it is predicted to gain under 4 meV more in the first or 8 meV in the second, and that gain is counted. One that runs out of steps may have up to 50 meV left. The size correction (after Kumagai and Oba) uses a static permittivity of 13.6.", "A DX centre isn't ruled out, since the search has missed that deep state of charge −1 in other such donors. Only the nearest neighbours are listed, so longer bonds may be left out."], "caution": "Some of these results are doubtful; see the notes after them.", "structure": {"cell": {"a": 5.972}, "sites": [["In", "3c", 0, 0.5, 0.5], ["Al", "1a", 0, 0, 0], ["As", "4e", 0.2391, 0.2391, 0.2391]], "relaxed_in": "r²SCAN+rVV10", "starting_structure": "an ordered model of a disordered alloy, made by putting other elements into a structure from the Materials Project or the Crystallography Open Database and relaxing it with the learned potential PET-OMat"}, "values": {"host_band_gap_eV": 1.03, "stable_charges": [1, 0], "further_charges_may_be_stable": true, "transition_levels": [{"charges": "+1/0", "above_valence_band_eV": 1.03, "below_conduction_band_eV": 0.01, "kind": "shallow donor"}], "formation_energy_with_fermi_level_at_valence_band_top_eV": {"+1": -0.37, "0": 0.66}, "formation_energy_with_fermi_level_in_mid_gap_eV": 0.15, "growth_for_these_energies": {"favours_the_defect": "most", "chemical_potentials_from_elements_at_0_K_eV": {"Si": 0.0, "Al": -0.99}, "in_equilibrium_with": ["the phases into which the crystal would decompose, in its place", "solid InAs from the Materials Project", "solid SiAs (structure by analogy)"]}}, "ground_state": {"method": "r²SCAN+rVV10", "program": "our DFT code", "energy_above_hull_meV_per_atom": 8, "magnetic_order": "none"}, "notes_on_the_results": {"notes": ["Aligned by the mean electrostatic potential, HSE06's valence-band top lies 0.16 eV below r²SCAN+rVV10's, and its conduction-band bottom 0.13 eV above r²SCAN+rVV10's, whose gap is 0.74 eV with the supercell's settings. Unless it is said below, a deep level stays put while those edges move, so its depth changes by that edge's shift.", "With r²SCAN+rVV10, VASP also relaxed the states that are stable or nearly so in a larger supercell, of 96 atoms whose images lie 14.6 Å apart, and corrected them likewise. That changed their energies by 0.00 eV at +1. The results include those changes, while the structures and any other state's energy are the first cell's. Counting from the valence-band top, the first cell alone gave (+1/0) shallow, under 0.01 eV from the conduction-band bottom by a hydrogen-like model.", "The level (+1/0) is shallow: no deeper state of its electron was found by a search that began in PBEsol, and a hydrogen-like model with a calculated band mass of 0.076 free-electron masses binds it by under 0.01 eV.", "At a charge of +1, it has 4 As at 2.41 Å, where Al had 4 As at 2.47 Å.", "These energies put the crystal 8 meV per atom above its competing phases of other formulas, which is within the functional's error, so it is taken as level with them, which narrows the chemical potentials' range or fixes them.", "With the Fermi level at the valence-band top, the formation energy is 3.15 eV at a charge of −1, 5.60 eV at −2 and 7.81 eV at −3. By these runs those charges are never stable, and in a larger cell the defect may not keep them.", "With the Fermi level less than 0.37 eV above the valence-band top its energy is below zero, so it would form until it had pushed the Fermi level back.", "The remaining notes are on the crystal's structure and ground state.", "At its size, the gap in r²SCAN+rVV10 is typically 20 to 40% too narrow, by our tests, and can be under half the real one."]}, "run_times": {"this_property": ["Our DFT code, r²SCAN single point, 2 runs (8 atoms): 5 s (54 k-points) and 7 s (256 k-points) on 4 vCPUs (AMD EPYC).", "Our DFT code, r²SCAN single point with band energies, 3 runs (8 atoms): from 3 s (5×5×5 k-mesh, bands at 4 k-points) to 12 s (108 k-points, bands at 51 k-points) on 4 vCPUs (AMD EPYC), summing to 20 s.", "Our DFT code, HSE06 single point (8 atoms, 5×5×5 k-mesh): 27 s on 16 vCPUs (AMD EPYC).", "Our DFT code, r²SCAN DFPT Γ-point phonons, permittivity and Born charges with their ground state (8 atoms, 256 k-points, 256-point k-mesh for the density and further k-points of its own for the field's response): 51 s on 16 vCPUs (AMD EPYC).", "pydefect, finite-size charge corrections, 20 runs: 1 to 3 s each on 4 vCPUs (AMD EPYC), summing to 40 s.", "Its runs, timed or not, include those on the perfect crystal, and any on an element, but not those behind its hull of competing phases."]}}